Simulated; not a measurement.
{"formula": "AlAs", "crystal": "AlAs", "space_group": "F-43m", "property": "how much a point defect lowers the lattice thermal conductivity", "of": {"defect": "Zn between the atoms", "charge": 2, "unpaired_electrons": 0, "masses_amu": {"Zn": 65.4}, "1e20_per_cm3_as_percent_of_the_atoms": 0.23}, "series": ["Defects between the atoms in AlAs, at a charge of +2, as scatterers of heat", "Zn between the atoms in AlAs, at each charge, as a scatterer of heat", "Zn between the atoms in different crystals, at a charge of +2, as a scatterer of heat"], "method": {"programs": "VASP 6.6.1 for the forces, phono3py 4.13 for three-phonon scattering and the Boltzmann equation, FourPhonon 1.3 for four-phonon scattering, and our own scripts for the sum over the three lowest branches, isotope scattering (by Tamura's formula), relaxations, force constants and T-matrix", "steps": ["The defect's spin and starting structure were taken from a separate search of ours in VASP, among several structures. By that search's energies in r²SCAN, set against HSE06's band edges, this is its stable charge for Fermi levels from 0 to 1.26 eV above the valence-band top, in a gap of 2.09 eV.", "It was relaxed in r²SCAN in supercells of 64 and 216 sites, and from r²SCAN's structure in HSE06 and in PBEsol in 64, each at that method's own lattice constants, in a uniform background charge. Since one k-point can distort a defect in the small supercell, r²SCAN relaxed it there with 4 symmetric ones, and the force that one alone then leaves was taken out of the other two methods' relaxations. Its distances and stretching constants are given for the large supercell in r²SCAN, and for the small one in the other two.", "In each of those, force constants were calculated for the guest and its first neighbours, and for any far-moved or spin-bearing atoms and their neighbours, by moves of ±0.02 Å, with symmetry used for equivalent atoms. HSE06 and PBEsol take the change from the small supercell to the large one from r²SCAN. Further out, to about 11 Å, the change in the force constants comes from the defect's strain and the pure crystal's third-order constants.", "Each phonon's rate of scattering is the T-matrix's, which holds to all orders for one defect in an endless crystal (after Mingo and others, 2010). It's averaged over the defect's orientations, multiplied by the concentration, and added to the phonon's other rates. A rate that is given for a frequency is a weighted mean over the phonons within about 12% of it, each scaled to it as the fourth power (or within about 20% and as the square, for the pure crystal's). So near a sharp resonance it can be far from the rate at that very frequency. Mass and bonds interfere, so their separate parts don't add up to the whole. A resonance here is a frequency at which one scattering channel's phase shift rises through an odd multiple of π/2, where that channel scatters as strongly as it can. It may be sharp or very broad, and is counted only if the shift goes on by at least 0.1π before it falls back. The shifts are found with the crystal's spectrum smoothed over about 0.2% of its highest frequency, so a resonance that needs a sharper feature of that spectrum, such as a flat band's edge, isn't counted. In 200 tests on coarser grids of frequencies and wavevectors, 96% gave the same result within 3%. In the others the lowest resonance moved by up to 60%, or was found on only one grid.", "The pure crystal was relaxed in each method, at 0 K and with no thermal expansion. HSE06's was relaxed in r²SCAN with the hybrid's change in the forces and stress added, as found in a supercell of 64 atoms.", "Its harmonic force constants come from moving each atom by ±0.02 Å, in r²SCAN in a supercell of 216 atoms. HSE06's and PBEsol's are those, plus the method's own difference from r²SCAN in 64 atoms. Each supercell has one k-point, away from Γ, and a cutoff of 420 eV. The dipoles' long-range part has VASP's Born charges in PBEsol, and the electronic permittivity in r²SCAN from our DFT code. It's multiplied by 0.99 in HSE06 and 0.89 in PBEsol, as fitted to their distant force constants.", "Its third- and fourth-order constants were fitted to the forces in small, randomly shaken supercells, in r²SCAN and in PBEsol. HSE06 has no fit of its own. It takes r²SCAN's, with the third order multiplied by 1.01, the ratio of the two methods' cubic forces in one shaken supercell.", "The conductivity is the lattice's alone, with three-phonon, four-phonon and natural isotope scattering, and is a mean over directions unless one is named. Relaxation times were summed over a mesh of 29,791 wavevectors, except in the three lowest branches, which our own script summed over 6,000 distinct ones that crowd towards Γ. There the three- and four-phonon rates are interpolated, with the three-phonon ones near Γ calculated on meshes two and four times as fine. For longer waves than were calculated, both are taken to fall as the square of the frequency. What the full solution of the Boltzmann equation adds to the relaxation times' result was taken from a mesh of 9,261 wavevectors, and the tunnelling between branches was added."], "known_error": "This method missed our pass mark against measurements at 300 K. For 11 impurities that give few free carriers, r²SCAN's added thermal resistivity is typically off by a factor of 1.6, either way, where the mark was 1.5. The worst three are off by 2.5 to 3, and the conductivity itself typically by 22%. Of 21 pairs of their samples that differ clearly, 15 are in the right order. A twelfth impurity gave no result. No interstitial is in that check. It's much worse for dopants that give free carriers. For five in Si, 3C-SiC and GaN, the measured added resistivity is typically four times r²SCAN's, and can be far more, probably because the carriers' own scattering is left out. So these values aren't those of a crystal with that many free carriers. The change in the force constants is cut off beyond the nearest atoms, in every method alike. Against r²SCAN's own forces for a frozen sound wave, on ten dopants, that put the bonds' part of the scattering off by about 10% in the middle of the acoustic band, and by a typical factor of 1.5 (2.7 at worst) at the lowest frequencies tested, either way. Against published calculations of 12 defects, r²SCAN's added resistivity is within 40% for nine. For three shallow dopants it's about two to four times smaller than theirs, which we haven't explained."}, "results": {"r²SCAN": {"mean_conductivity_at_300_K_without_free_carriers_W_per_m_K": {"pure": 99.9, "1e17 per cm³": 99.6, "1e18 per cm³": 96.8, "1e19 per cm³": 77.9, "1e20 per cm³": 37.7, "1e21 per cm³": 14.5}, "defects_per_cm3_that_lower_it_by": {"a tenth": 3.6e+18, "half": 4.8e+19}, "with_1e20_defects_per_cm3": {"fall_at_300_K_percent": 62, "added_thermal_resistivity_at_300_K_m_K_per_kW": 16, "conductivity_at_300_K_with_part_of_the_scattering_W_per_m_K": {"the change of the bonds alone, as if the guest had no mass": 54.1}, "other_conductivities_W_per_m_K": {"at 200 K": {"pure": 173, "with_defects": 52.3}, "at 400 K": {"pure": 68.4, "with_defects": 30.4}, "at 600 K": {"pure": 39.9, "with_defects": 22.1}, "with boundaries that limit free paths to 20 nm, at 300 K": {"pure": 9.52, "with_defects": 6.55}, "with boundaries that limit free paths to 100 nm, at 300 K": {"pure": 27.6, "with_defects": 13.3}, "with boundaries that limit free paths to 1000 nm, at 300 K": {"pure": 68.7, "with_defects": 24.4}}, "below_which_half_of_the_heat_is_carried_by_relaxation_times_at_300_K": {"frequency_THz": {"pure": 2.5}, "free_path_nm": {"pure": 350}}, "mean_scattering_rates_of_phonons_at_300_K_per_ns": {"0.5 THz": {"by_the_defects": 0.015, "by_their_bonds_alone": 0.0018, "in_the_pure_crystal": 1.0}, "1 THz": {"by_the_defects": 0.33, "by_their_bonds_alone": 0.042, "in_the_pure_crystal": 3.3}, "1.5 THz": {"by_the_defects": 3.1, "by_their_bonds_alone": 0.42, "in_the_pure_crystal": 4.8}, "2 THz": {"by_the_defects": 34, "by_their_bonds_alone": 4.8, "in_the_pure_crystal": 7.1}, "3 THz": {"by_the_defects": 82, "by_their_bonds_alone": 52, "in_the_pure_crystal": 18}, "4 THz": {"by_the_defects": 80, "by_their_bonds_alone": 54, "in_the_pure_crystal": 54}}}, "lowest_resonance": "none up to 4.5 THz, below which over 90% of the pure crystal's heat is carried", "the_guest's_neighbours": [{"to": "4 As", "distance_Å": 2.49, "stretching_constant_eV_per_Å2": 3.5}, {"to": "6 Al", "distance_Å": 2.95, "stretching_constant_eV_per_Å2": 1.4}], "principal_stiffnesses_against_moving_that_atom_alone_eV_per_Å2": {"Zn": [5.3, 5.3, 5.3]}}, "HSE06": {"mean_conductivity_at_300_K_without_free_carriers_W_per_m_K": {"pure": 99.6, "1e17 per cm³": 99.3, "1e18 per cm³": 96.6, "1e19 per cm³": 78.6, "1e20 per cm³": 38.2, "1e21 per cm³": 14.3}, "defects_per_cm3_that_lower_it_by": {"a tenth": 3.8e+18, "half": 5.1e+19}, "with_1e20_defects_per_cm3": {"fall_at_300_K_percent": 62, "added_thermal_resistivity_at_300_K_m_K_per_kW": 16, "conductivity_at_300_K_with_part_of_the_scattering_W_per_m_K": {"the change of the bonds alone, as if the guest had no mass": 53.5}, "other_conductivities_W_per_m_K": {"at 200 K": {"pure": 173, "with_defects": 52.8}, "at 400 K": {"pure": 68.3, "with_defects": 30.8}, "at 600 K": {"pure": 40.2, "with_defects": 22.5}, "with boundaries that limit free paths to 20 nm, at 300 K": {"pure": 9.58, "with_defects": 6.58}, "with boundaries that limit free paths to 100 nm, at 300 K": {"pure": 27.6, "with_defects": 13.4}, "with boundaries that limit free paths to 1000 nm, at 300 K": {"pure": 68.2, "with_defects": 24.8}}, "below_which_half_of_the_heat_is_carried_by_relaxation_times_at_300_K": {"frequency_THz": {"pure": 2.5}, "free_path_nm": {"pure": 360}}, "mean_scattering_rates_of_phonons_at_300_K_per_ns": {"0.5 THz": {"by_the_defects": 0.015, "by_their_bonds_alone": 0.0018, "in_the_pure_crystal": 1.1}, "1 THz": {"by_the_defects": 0.34, "by_their_bonds_alone": 0.045, "in_the_pure_crystal": 3.3}, "1.5 THz": {"by_the_defects": 3.1, "by_their_bonds_alone": 0.47, "in_the_pure_crystal": 4.5}, "2 THz": {"by_the_defects": 31, "by_their_bonds_alone": 5.6, "in_the_pure_crystal": 7.2}, "3 THz": {"by_the_defects": 80, "by_their_bonds_alone": 56, "in_the_pure_crystal": 19}, "4 THz": {"by_the_defects": 79, "by_their_bonds_alone": 63, "in_the_pure_crystal": 46}}}, "lowest_resonance": "none up to 4.5 THz, below which over 90% of the pure crystal's heat is carried", "the_guest's_neighbours": [{"to": "4 As", "distance_Å": 2.5, "stretching_constant_eV_per_Å2": 3.6}, {"to": "6 Al", "distance_Å": 2.94, "stretching_constant_eV_per_Å2": 1.6}], "principal_stiffnesses_against_moving_that_atom_alone_eV_per_Å2": {"Zn": [5.5, 5.5, 5.5]}}, "PBEsol": {"mean_conductivity_at_300_K_without_free_carriers_W_per_m_K": {"pure": 70.6, "1e17 per cm³": 70.5, "1e18 per cm³": 69.3, "1e19 per cm³": 60.0, "1e20 per cm³": 32.9, "1e21 per cm³": 12.8}, "defects_per_cm3_that_lower_it_by": {"a tenth": 6e+18, "half": 8.2e+19}, "with_1e20_defects_per_cm3": {"fall_at_300_K_percent": 53, "added_thermal_resistivity_at_300_K_m_K_per_kW": 16, "conductivity_at_300_K_with_part_of_the_scattering_W_per_m_K": {"the change of the bonds alone, as if the guest had no mass": 44.2}, "other_conductivities_W_per_m_K": {"at 200 K": {"pure": 122, "with_defects": 45.9}, "at 400 K": {"pure": 48.3, "with_defects": 26.0}, "at 600 K": {"pure": 28.2, "with_defects": 18.3}, "with boundaries that limit free paths to 20 nm, at 300 K": {"pure": 8.2, "with_defects": 5.75}, "with boundaries that limit free paths to 100 nm, at 300 K": {"pure": 21.5, "with_defects": 11.4}, "with boundaries that limit free paths to 1000 nm, at 300 K": {"pure": 47.8, "with_defects": 21.1}}, "below_which_half_of_the_heat_is_carried_by_relaxation_times_at_300_K": {"frequency_THz": {"pure": 2.1}, "free_path_nm": {"pure": 310}}, "mean_scattering_rates_of_phonons_at_300_K_per_ns": {"0.5 THz": {"by_the_defects": 0.019, "by_their_bonds_alone": 0.0021, "in_the_pure_crystal": 1.4}, "1 THz": {"by_the_defects": 0.46, "by_their_bonds_alone": 0.061, "in_the_pure_crystal": 3.4}, "1.5 THz": {"by_the_defects": 5.3, "by_their_bonds_alone": 0.94, "in_the_pure_crystal": 5.1}, "2 THz": {"by_the_defects": 90, "by_their_bonds_alone": 29, "in_the_pure_crystal": 14}, "3 THz": {"by_the_defects": 62, "by_their_bonds_alone": 56, "in_the_pure_crystal": 35}, "4 THz": {"by_the_defects": 86, "by_their_bonds_alone": 82, "in_the_pure_crystal": 43}}}, "lowest_resonance": {"frequency_THz": 4.2}, "the_guest's_neighbours": [{"to": "4 As", "distance_Å": 2.5, "stretching_constant_eV_per_Å2": 3.3}, {"to": "6 Al", "distance_Å": 2.93, "stretching_constant_eV_per_Å2": 1.4}], "principal_stiffnesses_against_moving_that_atom_alone_eV_per_Å2": {"Zn": [5.1, 5.1, 5.1]}}}, "agreement": "At 300 K, 1e20 of these defects per cm³ lower the mean conductivity by 62% in r²SCAN, 62% in HSE06 and 53% in PBEsol. So the methods agree closely on the added resistivity, whose largest value is 1.02 times the smallest. The lowest resonance is at 4.2 THz in PBEsol, but r²SCAN and HSE06 have none in the range that was searched.", "structure": {"host": {"cell_in_Å": {"r²SCAN": {"a": 5.677}, "HSE06": {"a": 5.676}, "PBEsol": {"a": 5.682}}, "sites_in_r²SCAN": [["Al", "4a", 0.0, 0.0, 0.0], ["As", "4c", 0.25, 0.25, 0.25]], "starting_structure": "a measured one from the Crystallography Open Database"}, "the_guest's_place_in_r²SCAN_as_fractions_of_the_cell": [0.0, 0.0, 0.5], "nearby_atoms_in_r²SCAN_in_Å_from_the_guest_with_x_along_a_and_y_in_the_plane_of_a_and_b": [["Zn", 0.0, 0.0, 0.0], ["As", -1.44, 1.44, 1.44], ["As", 1.44, -1.44, 1.44], ["As", -1.44, -1.44, -1.44], ["As", 1.44, 1.44, -1.44], ["Al", 0.0, 0.0, 2.95], ["Al", -2.95, 0.0, 0.0], ["Al", 0.0, 2.95, 0.0], ["Al", 0.0, -2.95, 0.0], ["Al", 2.95, 0.0, 0.0], ["Al", 0.0, 0.0, -2.95]]}, "notes": {"on all the methods": ["These values are for this defect alone, spread at random, with no clusters or precipitates. The higher concentrations may be far more than the crystal can dissolve.", "A charged defect comes with free carriers or with other defects that balance its charge, and their own scattering is left out, as is any heat that carriers conduct. For a shallow dopant, the free carriers can scatter more than the dopant does.", "The charge's pull on the ions is included only within the supercell. In 16 tests in r²SCAN, carrying it on to 11 Å by Coulomb's law typically raised the added resistivity by about 10% (from −4 to +21%), so it's probably a little low here, unless other charges screen that pull. The rates at the lowest frequencies typically rose by half, and at most nearly threefold, while some others fell. In 56 more tests it moved the lowest resonance by over 10% in about a tenth, and at most by a factor of two.", "Spin–orbit coupling is left out.", "In r²SCAN, the added resistivity at 1e20 per cm³ changes by 0.96% without the finest mesh of wavevectors, by relaxation times.", "The pure crystal's own force constants and scattering rates were calculated once beforehand, in 100 core-hours, which the runs below leave out.", "VASP prints its BRMIX warning once in a charged cell's first, rough run, since that starts from neutral atoms' density. That one is harmless."]}, "run_times": ["r²SCAN relaxation in VASP, 2 runs (65 to 217 atoms): 611 to 1,908 s each on 32 vCPUs (AMD EPYC, Intel Xeon).", "r²SCAN relaxation in VASP (65 atoms): 262 s on 16 vCPUs (Intel Xeon).", "r²SCAN force constants in VASP (65 atoms): 697 s on 16 vCPUs (Intel Xeon).", "the change in the force constants, and the supercell's stability, 4 runs: 1 to 2 s each on 4 vCPUs (AMD EPYC).", "r²SCAN force constants in VASP, 3 runs (217 atoms): 1,001 to 1,281 s each on 32 vCPUs (AMD EPYC, Intel Xeon).", "the T-matrix, and the Boltzmann equation in phono3py, 3 runs: 309 to 414 s each on 16 vCPUs (AMD EPYC).", "the scattering's phase shifts, for any resonances, 3 runs: 88 to 93 s each on 16 vCPUs (AMD EPYC).", "HSE06 relaxation in VASP (65 atoms): 309 s on 16 vCPUs (AMD EPYC).", "HSE06 force constants in VASP (65 atoms): 1,669 s on 16 vCPUs (AMD EPYC).", "PBEsol relaxation in VASP (65 atoms): 91 s on 16 vCPUs (Intel Xeon).", "PBEsol force constants in VASP (65 atoms): 265 s on 16 vCPUs (Intel Xeon)."]}